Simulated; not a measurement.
{"property": "local vibrational modes of a defect", "host": "bulk 2H-MoS₂", "formula": "MoS2", "defect": "C on a site of S paired with P on a site of S", "symbol": "C_S–P_S", "charge": "-1", "space_group_of_the_host": "P6_3/mmc", "series": ["Local modes of C on a site of S paired with another defect, in bulk 2H-MoS₂", "Local modes of C_S–P_S in bulk 2H-MoS₂, by charge", "Local modes of C_S–P_S(-1) across hosts"], "method": "Every value is calculated by DFT, and not measured, in the plane-wave PAW program VASP 6.6.1, and is in the meta-GGA r²SCAN unless it's under another method's name. The cell has 72 sites, on the measured lattice (Physical Review B 65, 0921051, 2002), with one mean-value k-point, a cutoff of 500 eV and the PAW files C_GW_new, Mo_sv_GW, P_GW and S_GW. Its charge has a uniform background, and its forces no correction for that. Each run began with a rough one in PBEsol, from neutral atoms, whose mismatch in charge can set off a BRMIX warning there. The form and spin that it starts from were the lowest at this charge in HSE06, in a search of many sites, shapes and spins in our DFT code, on an earlier build, in which this charge is stable for some Fermi levels. That leaves out states whose carrier spreads into the host's bands. Such a search misses a lower form in about 4% of cases. r²SCAN relaxed that start, and moved each light atom (C#1 and P#2) by ±0.02 Å along three axes. The other force constants began as the perfect supercell's in r²SCAN, with guessed springs for new bonds. Those that a local mode needs were then calculated, by further moves along it, until at least 95% of it lay along calculated moves. That analysis is by our own code. To compare methods, the screened hybrid HSE06 and the GGAs PBEsol and RPBE were each set to relax the defect in that cell, and to move it there along the highest of those modes, up to three (only the highest of a degenerate set), allowing for a small change in their shape. All keep that one lattice. Each method's own would change its values. There is no dispersion term, spin–orbit coupling, temperature or zero-point expansion of the lattice.", "lab_check": "For modes of heavier atoms, r²SCAN passed a check against 45 measured lines in semiconductors, with none in an oxide. It found no mode for one. Its harmonic values of the rest were 2.0% off on average and 9% at worst, and its changes between defects in one host were 8% off, with the right sign in 269 of the 270 that were over 3%. HSE06 was about 2% off, and PBEsol and RPBE 3 to 4% too low. Over both H and heavier atoms, 45 isotope shifts were 4.6% off. Most of the measured lines were read in abstracts, reviews and tables, and no mode in a gap of the host's bands was among them.", "known_error": "In 95 defects in oxides, nitrides and other crystals with wide gaps, a cell of about twice this size changed local modes by 0.5% on average and 2.6% at most, but for one that relaxed otherwise. A 2×2×2 k-mesh changed those of about 120 defects by 0.2% on average and 3% at most. Harder PAW files at 950 eV changed 115 defects' modes by 0.5% on average and 7% at most. Moving every atom changed three defects' by at most 0.2%. A mode near a band's edge can count as local in one cell and not in another, and one can be missed if it's weakly localised, above all in a gap, or if it lies mostly on a displaced neighbour. Under 1,000 cm⁻¹ HSE06's values, which come from its forces, are now and then rough. ", "definitions": "A local mode here lies outside the perfect crystal's phonon bands (over 1% above their top, or in a gap and 2.5% clear of them), and has at least 30% of its kinetic energy on the light atoms and their neighbours. The defect's other atoms may have modes of their own, which are given apart, and only where they were calculated and lie over 2% above the bands. The point group is that of the atoms within about 3 Å of the defect, to 0.05 Å. Modes that it makes degenerate are given as one, at their mean, since the cell's shape and its k-points can split them, and can lower the point group too. Wavenumbers are harmonic unless they're called anharmonic, and are for each element's commonest isotope. Whether a mode shows in infrared absorption or Raman scattering isn't calculated. A light atom's force constants and own wavenumbers are with every other atom held, along its three principal axes, and aren't lines of a spectrum. Its quartiles are those of the wavenumbers among which its kinetic energy along that axis is shared once all atoms move. Inside the host's bands these are rough, since they rest mostly on the perfect crystal's force constants, and are no sharp lines. A small v is a vacancy.", "structure_in_r²SCAN": {"shape": "One C lies 0.99 Å from a 3-fold site of S, with 3 Mo at 2.01 Å and 1 P at 2.09 Å. One P lies on a 3-fold site of S, with 1 C at 2.09 Å and 3 Mo at 2.42 to 2.43 Å. Those two atoms are 2.09 Å apart.", "point_group": "C3v", "atoms_Å": {"C#1": "0.000 0.000 0.000", "P#2": "0.001 0.004 -2.094", "Mo#3": "1.661 0.960 -0.604", "Mo#4": "-0.001 -1.915 -0.615", "Mo#5": "-1.662 0.960 -0.606"}, "largest_force_left_eV/Å": 0.005}, "electrons_in_r²SCAN": {"net_spin_μB": 0, "least_gap_within_one_spin_at_the_k_point_eV": 1.24, "energies_of_other_net_spins_above_it_unrelaxed_eV": {"2 μB": 1.24}}, "top_of_the_host's_phonon_bands_in_r²SCAN": "476 cm⁻¹, from the force constants of a perfect cell of 120 sites. Those lack the long-range field of the longest longitudinal optical waves, which may lie higher, or in a gap. Without that field a gap among the optical bands can also close, and a mode in it then isn't listed.", "local_modes": [{"r²SCAN_wavenumber_cm⁻¹": 706, "degeneracy": 2, "split_in_this_cell_into_cm⁻¹": [709, 704], "lies": "48% above the host's phonon bands", "shares_of_its_kinetic_energy": {"C#1": 0.92, "Mo#4": 0.03, "Mo#3": 0.03, "Mo#5": 0.03}, "isotopes_in_r²SCAN": [{"change": "¹³C in place of ¹²C at C#1", "wavenumber_cm⁻¹": 681, "shift_cm⁻¹": -25.4}], "by_method_cm⁻¹": {"r²SCAN": 709, "HSE06": 718, "PBEsol": 695, "RPBE": 692}, "methods'_range_as_%_of_their_mean": 3.7}, {"r²SCAN_wavenumber_cm⁻¹": 538, "degeneracy": 1, "lies": "13% above the host's phonon bands", "shares_of_its_kinetic_energy": {"C#1": 0.75, "Mo#3": 0.05, "Mo#5": 0.05, "Mo#4": 0.05, "P#2": 0.04}, "moves_for_a_longest_of_1": {"C#1": "0.00 -0.01 1.00", "P#2": "0.00 0.00 -0.15", "Mo#3": "0.07 0.04 -0.05", "Mo#4": "0.00 -0.08 -0.05", "Mo#5": "-0.07 0.04 -0.05"}, "changes_of_bonds_with_those_moves": {"C#1–Mo#3": 0.4, "C#1–Mo#4": 0.39, "C#1–Mo#5": 0.4, "C#1–P#2": 1.15, "P#2–Mo#4": 0.12, "P#2–Mo#3": 0.13, "P#2–Mo#5": 0.13}, "direction_of_C#1's_move": "1° from the c axis", "isotopes_in_r²SCAN": [{"change": "¹³C in place of ¹²C at C#1", "wavenumber_cm⁻¹": 522, "shift_cm⁻¹": -15.4}], "by_method_cm⁻¹": {"r²SCAN": 538, "HSE06": 557, "PBEsol": 531, "RPBE": 522}, "methods'_range_as_%_of_their_mean": 6.4}], "light_atoms_in_r²SCAN": [{"atom": "C#1", "neighbours_Å": {"Mo#3": 2.011, "Mo#4": 2.012, "Mo#5": 2.013, "P#2": 2.094}, "principal_axes": [{"axis": "-0.98 -0.19 0.00", "force_constant_eV/Å²": 20.6, "own_wavenumber_cm⁻¹": 683, "quartiles_cm⁻¹": [710, 710, 710]}, {"axis": "-0.19 0.98 0.01", "force_constant_eV/Å²": 20.3, "own_wavenumber_cm⁻¹": 678, "quartiles_cm⁻¹": [700, 700, 700]}, {"axis": "0.00 -0.01 1.00", "force_constant_eV/Å²": 10.6, "own_wavenumber_cm⁻¹": 490, "quartiles_cm⁻¹": [470, 540, 540]}]}, {"atom": "P#2", "neighbours_Å": {"C#1": 2.094, "Mo#4": 2.423, "Mo#3": 2.427, "Mo#5": 2.427}, "principal_axes": [{"axis": "-0.01 -0.05 1.00", "force_constant_eV/Å²": 13.1, "own_wavenumber_cm⁻¹": 339, "quartiles_cm⁻¹": [310, 330, 400]}, {"axis": "1.00 0.08 0.02", "force_constant_eV/Å²": 12.4, "own_wavenumber_cm⁻¹": 330, "quartiles_cm⁻¹": [320, 350, 370]}, {"axis": "-0.08 1.00 0.05", "force_constant_eV/Å²": 12.2, "own_wavenumber_cm⁻¹": 328, "quartiles_cm⁻¹": [320, 350, 370]}]}], "bonds_by_method_Å": {"mean from C#1 to Mo#3, Mo#4 and Mo#5": {"r²SCAN": 2.012, "HSE06": 2.008, "PBEsol": 2.014, "RPBE": 2.018}, "P#2–C#1": {"r²SCAN": 2.094, "HSE06": 2.067, "PBEsol": 2.094, "RPBE": 2.135}}, "host_crystal": {"primitive_cell_Å": ["3.1690 0.0000 0.0000", "-1.5845 2.7444 0.0000", "0.0000 0.0000 12.3240"], "supercell_matrices": {"72 sites": [[2, 4, 0], [2, -2, 0], [-1, 0, -1]]}}, "run_times": ["r²SCAN relaxation, force constants and local modes, in VASP, in the small cell (72 atoms): 3,393 s on 16 vCPUs (AMD EPYC).", "HSE06 relaxation and displacements, in VASP, in the small cell (72 atoms): 4,785 s on 32 vCPUs (AMD EPYC).", "PBEsol relaxation and displacements, in VASP, in the small cell (72 atoms): 567 s on 16 vCPUs (AMD EPYC).", "RPBE relaxation and displacements, in VASP, in the small cell (72 atoms): 683 s on 16 vCPUs (Intel Xeon).", "r²SCAN single point at another spin, in VASP, in the small cell (72 atoms): 183 s on 16 vCPUs (AMD EPYC)."]}